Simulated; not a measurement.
{"formula": "FeSi2O6", "space_group": "C2/c", "property": "electric field gradients and quadrupole couplings", "method": {"name": "r²SCAN+U+rVV10 (U = 2.5 eV on Fe)", "program": "dft", "known_error": "In our tests on 74 crystals, none a known magnet or with a U, 83 quadrupole couplings lay typically 10% from the measured ones, but small ones can be far off, and in four salts with nearly degenerate d orbitals Fe's Mössbauer splittings were mostly 1.6 to 3 times too large."}, "notes": ["The gradients are for atoms at rest. Vzz is the tensor's principal value of largest size. A coupling is the size of eQVzz/h, for the isotope's tabulated quadrupole moment Q (Stone, IAEA, INDC(NDS)-0833, 2021). A site's number counts its element's sites in the structure's order.", "The gradients are those of the magnetic state, whose order, uneven filling of the orbitals or slight distortion can give a site a gradient or an asymmetry that the structure's symmetry forbids. Where it makes a site's atoms differ, the largest is given. An NQR line leaves out the hyperfine field of that order, which would split it.", "The remaining notes are on the crystal's structure and ground state.", "In our tests on oxides, the gap in r²SCAN with a U missed measured ones by 0.5 eV on average, and was about as often too wide as too narrow.", "r²SCAN+U+rVV10 can choose the wrong magnetic order, or give one to a crystal that really has none."], "caution": "The crystal's structure or ground state is in some doubt; see the notes after the results.", "structure": {"cell": {"a": 5.144, "b": 9.06, "c": 18.385, "beta": 94.75}, "sites": [["Fe", "8f", 0.2329, 0.0783, 0.0001], ["Si", "8f", 0.1126, 0.4152, 0.6486], ["Si", "8f", 0.1275, 0.259, 0.148], ["O", "8f", 0.0586, 0.4319, 0.5596], ["O", "8f", 0.0688, 0.0508, 0.5563], ["O", "8f", 0.1474, 0.352, 0.8192], ["O", "8f", 0.15, 0.197, 0.3316], ["O", "8f", 0.1426, 0.2649, 0.0592], ["O", "8f", 0.1765, 0.4223, 0.1814]], "relaxed_in": "r²SCAN+U+rVV10 (U = 2.5 eV on Fe)", "starting_structure": "a calculated one from the Alexandria database"}, "values": {"sites": {"Fe": {"Vzz_1e21_V_per_m2": -2.39, "asymmetry": 0.37}, "Si1": {"Vzz_1e21_V_per_m2": 1.37, "asymmetry": 0.25}, "Si2": {"Vzz_1e21_V_per_m2": 1.2, "asymmetry": 0.28}, "O1": {"Vzz_1e21_V_per_m2": -7.26, "asymmetry": 0.59, "Vzz_axis": "at 80° to its shortest bond (to Si)", "isotope": "17O", "quadrupole_coupling_size_MHz": 4.49, "highest_NQR_line_MHz": 1.27}, "O2": {"Vzz_1e21_V_per_m2": -10.1, "asymmetry": 0.2, "Vzz_axis": "at 89° to its shortest bond (to Fe)", "isotope": "17O", "quadrupole_coupling_size_MHz": 6.26, "highest_NQR_line_MHz": 1.86}, "O3": {"Vzz_1e21_V_per_m2": 8.25, "asymmetry": 0.36, "Vzz_axis": "at 23° to its shortest bond (to Si)", "isotope": "17O", "quadrupole_coupling_size_MHz": 5.11, "highest_NQR_line_MHz": 1.5}, "O4": {"Vzz_1e21_V_per_m2": 9.13, "asymmetry": 0.22, "Vzz_axis": "at 16° to its shortest bond (to Si)", "isotope": "17O", "quadrupole_coupling_size_MHz": 5.65, "highest_NQR_line_MHz": 1.68}, "O5": {"Vzz_1e21_V_per_m2": -7.16, "asymmetry": 0.57, "Vzz_axis": "at 80° to its shortest bond (to Si)", "isotope": "17O", "quadrupole_coupling_size_MHz": 4.43, "highest_NQR_line_MHz": 1.26}, "O6": {"Vzz_1e21_V_per_m2": 8.39, "asymmetry": 0.32, "Vzz_axis": "along b", "isotope": "17O", "quadrupole_coupling_size_MHz": 5.19, "highest_NQR_line_MHz": 1.53}}}, "ground_state": {"method": "r²SCAN+U+rVV10", "program": "dft", "energy_above_hull_meV_per_atom": 95, "magnetic_order": "antiferromagnetic"}, "notes_on_the_results": {"notes": ["By Löwdin's projections, O2's p orbital along the axis of Vzz holds 1.77 electrons, and the two across it 1.51 each on average; O4's p orbital along the axis of Vzz holds 1.59 electrons, and the two across it 1.81 each on average; O6's p orbital along the axis of Vzz holds 1.59 electrons, and the two across it 1.80 each on average. These counts move charge from anions to cations, so they compare only between sites with like neighbours, and to about 0.03 electron. In our tests such counts followed large changes of a gradient, but not always those of about 10%.", "The remaining notes are on the crystal's structure and ground state.", "In rougher runs, whose k-points may differ, another magnetic order lies only 1.8 meV per Fe above the one that is given, and has a gap in r²SCAN+U+rVV10 that is about 0.3 eV narrower.", "The electrons with a U may settle in several states, and this is the lowest that a search found in this cell."]}, "run_times": {"this_property": ["r²SCAN+U+rVV10 single point with electric field gradients (36 atoms, 98 k-points, spin-polarised): 97 s on 16 vCPUs (AMD EPYC).", "r²SCAN+U+rVV10 single point (36 atoms, 98 k-points, spin-polarised): 1.9 min on 16 vCPUs (AMD EPYC).", "Together these used 57 vCPU-minutes."]}}